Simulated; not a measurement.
{"formula": "Pt5Au3", "space_group": "Pmmm", "property": "Bader charges", "method": {"name": "r²SCAN, with Bader's analysis of the density", "program": "our DFT code", "known_error": "In our tests on over 100 crystals, our DFT code's and VASP's mean charges of an element differed by 0.01 e in the median, and by about 0.3 e at most, in perchlorates, where our DFT code's match a calculation with all the electrons."}, "notes": ["Sites are numbered by element in the order of the structure's list, and are given only where an element's atoms differ by 0.05 e or more.", "A Bader charge is not an oxidation state: in a salt it's usually smaller, and in an alloy it also counts how the atoms share the space.", "Our own script averages the atoms' charges, and gives any maximum of the density on a bond between two like atoms of a non-metal or metalloid to those atoms.", "Electrons between the atoms, as in an electride, count as an atom's unless the density has a maximum there.", "The values leave out spin–orbit coupling."], "values": {"mean_charges_e": {"Pt": -0.03, "Au": 0.06}, "charges_of_unlike_sites_e": {"Pt1": 0.01, "Pt2": -0.05}, "mean_basin_volumes_Å3": {"Pt": 16.1, "Au": 16.0}}, "structure": {"cell": {"a": 2.807, "b": 5.624, "c": 8.144}, "sites": [["Pt", "1a", 0, 0, 0], ["Pt", "4v", 0.5, 0.2465, 0.2451], ["Au", "1c", 0, 0, 0.5], ["Au", "1e", 0, 0.5, 0], ["Au", "1g", 0, 0.5, 0.5]], "relaxed_in": "r²SCAN", "starting_structure": "a calculated one from the Alexandria database"}, "ground_state": {"method": "r²SCAN", "program": "our DFT code", "energy_above_hull_meV_per_atom": 61, "magnetic_order": "none"}, "run_times": {"this_property": ["Our DFT code, r²SCAN single point with Bader charges (8 atoms, 700 k-points): 60 s on 4 vCPUs (Intel Xeon)."]}}